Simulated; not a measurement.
{"formula": "SrMgAl", "space_group": "Imma", "property": "electric field gradients and quadrupole couplings", "method": {"name": "r²SCAN", "program": "dft", "known_error": "In our tests on 74 crystals, 83 quadrupole couplings of various elements lay typically 10% from the measured ones, and within 25% four times in five, though small ones can be far off."}, "notes": ["The gradients are for atoms at rest. Vzz is the tensor's principal value of largest size. A coupling is the size of eQVzz/h, for the isotope's tabulated quadrupole moment Q (Stone, IAEA, INDC(NDS)-0833, 2021)."], "caution": "Some of these results are doubtful; see the notes after them.", "values": {"sites": {"Sr": {"Vzz_1e21_V_per_m2": 1.45, "asymmetry": 0.94, "isotope": "87Sr", "quadrupole_coupling_size_MHz": 10.7, "highest_NQR_line_MHz": 1.64}, "Mg": {"Vzz_1e21_V_per_m2": 0.24, "asymmetry": 0.51, "isotope": "25Mg", "quadrupole_coupling_size_MHz": 1.16, "highest_NQR_line_MHz": 0.332}, "Al": {"Vzz_1e21_V_per_m2": 1.4, "asymmetry": 0.05, "Vzz_axis": "at 48° to its shortest bond (to Mg)", "isotope": "27Al", "quadrupole_coupling_size_MHz": 4.95, "highest_NQR_line_MHz": 1.49}}}, "structure": {"cell": {"a": 6.167, "b": 6.121, "c": 8.571}, "sites": [["Sr", "4e", 0, 0.25, 0.6193], ["Mg", "4a", 0, 0, 0], ["Al", "4c", 0.25, 0.25, 0.25]], "relaxed_in": "r²SCAN", "starting_structure": "a calculated one from the Alexandria database"}, "ground_state": {"method": "r²SCAN", "program": "dft", "energy_above_hull_meV_per_atom": 35, "magnetic_order": "none"}, "notes_on_the_results": {"notes": ["Among the atoms of Al, Vzz lies along 2 different directions.", "By Löwdin's projections, Al's p orbital along the axis of Vzz holds 0.75 electrons, and the two across it 0.96 each on average. These counts move charge from anions to cations, so they compare only between sites with like neighbours, and to about 0.03 electron. In our tests such counts followed large changes of a gradient, but not always those of about 10%.", "At Sr and Mg, a coarser mesh of k-points may change the gradient by up to a quarter, or by 0.04 × 10²¹ V/m² where it is small.", "Where the asymmetry is near 1, Vzz's sign and axis say little."]}, "run_times": {"this_property": ["r²SCAN single point with electric field gradients (6 atoms, 14×14×14 k-mesh): 11 s on 16 vCPUs (AMD EPYC).", "r²SCAN single point with electric field gradients (6 atoms, 1,152 k-points): 17 s on 4 vCPUs (AMD EPYC).", "r²SCAN single point (6 atoms, 8×8×8 k-mesh): 14 s on 4 vCPUs (AMD EPYC).", "Together these used 5.0 vCPU-minutes."]}}